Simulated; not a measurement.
{"property": "core-level binding energies and their shifts (XPS)", "surface": "α-cristobalite SiO₂(101) with 4.9 single silanols per nm²", "species": "What this step leaves on the surface.", "step": "Co-reactant's ligand exchange, on α-cristobalite SiO₂(101) with 4.9 single silanols per nm²: first Hf(OMe)₄ monomer binds at O–H and loses OMe as MeOH; and in this step H₂S replaces the grafted group's OMe with SH, releasing MeOH", "equation": "O–Hf(OMe)₃* + H₂S → O–Hf(OMe)₂(SH)* + MeOH", "notation": "A star marks what is bound to the surface. The atoms before a grafted atom count the surface's hydrogens that its ligands have taken, and it may be bonded to more. OMe is methoxo.", "molecules": ["Hf(OMe)₄, tetramethoxohafnium", "H₂S, hydrogen sulfide", "MeOH, methanol"], "structure_from": "r²SCAN+rVV10 in our DFT code relaxed it, after a search with a learned potential. In that functional the step's energy is +0.30 eV, where a negative one is downhill. That doesn't show that the step occurs, and the product may have lower forms.", "series": ["Core levels after a step on α-cristobalite SiO₂(101) with 4.9 single silanols per nm²: first M(OMe)₄ binds at O–H and loses OMe as MeOH; and in this step H₂S replaces the grafted group's OMe with SH, releasing MeOH, changing the central atom M", "Core levels after a step on α-cristobalite SiO₂(101) with 4.9 single silanols per nm²: first HfL₄ binds at O–H and loses L as HL; and in this step H₂S replaces the grafted group's L with SH, releasing HL, changing the ligand L", "Core levels after a step on α-cristobalite SiO₂(101) with 4.9 single silanols per nm²: first Hf(OMe)₄ monomer binds at O–H and loses OMe as MeOH; and in this step HY replaces the grafted group's OMe with Y, releasing MeOH, changing the molecule HY"], "slab": "The slab was cut from the bulk crystal, with two sheets of tetrahedra. Its lowest layers are held at the bulk's places, and their cut bonds are capped with H. Its top was annealed with the learned potential PET-MAD-S 1.6, and r²SCAN+rVV10 then chose among several forms. Here its cell has 66 O, 32 Si, 22 H, Hf, 2 C and S in all, on 1.63 nm², which makes 0.61 of the added species per nm².", "definition": "A binding energy is the energy that takes one electron out of that atom's core shell, with the other electrons relaxed and the nuclei held, as in the main line of an X-ray photoelectron spectrum (XPS). It counts from the clean face's vacuum level, with the substrate's own lines held where they are on the clean face, as spectra are aligned in practice. A measured spectrum counts from the sample's Fermi level, and so lies several eV lower, so it's the distances between the lines here, the substrate's included, that compare with one. A shift is this line less the other, so that a positive one is a higher binding energy. Its initial-state part is the change in the depth of the shell's Kohn–Sham level without a hole, and its final-state part is the rest, which is negative where the hole is better screened. Satellites, multiplets and vibrations are left out.", "method": "Plane-wave PAW DFT in VASP 6.6.1, in r²SCAN, HSE06 and PBEsol, all on that one structure, with a cutoff of 450 eV, real-space projectors, Gaussian smearing of 0.05 eV, the Γ point, and the Coulomb kernel cut off across the vacuum. The PAW files are O, Si_GW, H, Hf_sv_GW, C and S_GW. Each energy is the difference of two self-consistent total energies, with and without the hole (ΔSCF). The hole is spherical and has no spin, and the rest of the core is frozen. The runs have no spin. The electron leaves the slab. Our own classical correction turns the thin slab, with a hole in every cell, into a thick solid with one hole. It treats the hole as a charge in a layered dielectric (after Komsa and Pasquarello, Phys. Rev. Lett. 110, 095505, 2013), whose permittivity is the slab's own answer to a field in r²SCAN. With a hole the bands' fillings are held, with few or no empty bands, so VASP's warnings of too few bands and of their order are expected. The energy is minimised until a step gains under 3 meV, or for at most 16 steps (twice, if those still gain over 30), in PBEsol from the ground state's orbitals, and then in each other functional from the last one's. That aims at the state which grows out of the ground state, though where the hole pulls an empty level down, electrons can drift into it. Charges are Bader's, from critic2, and count the hole's own. They're only a rough guide to a shift, since a hole makes its atom's basin swell, and the border between two atoms of one element moves easily. So a species' gain of Bader electrons overstates what the hole draws from the slab, most of all where its atom is bonded to the surface. A bond here is a distance within about 0.4 Å of the sum of two covalent radii.", "scale": "The calculation gives only differences, so each functional is made to match one measured line of each element, which no shift depends on: Hf 4f7/2 at 14.2 eV from the Fermi level in hafnium (as given by the X-Ray Data Booklet), with HSE06 made to match r²SCAN on HfCl4 gas instead; S 2p3/2 at 170.2 eV in H2S gas (as given by Jolly, 1980); O 1s at 539.9 eV in H2O gas (as given by Ozaki et al., 2016); C 1s at 290.84 eV in CH4 gas (as given by Wang and Chong, 2025); Si 2p3/2 at 107.1 eV in SiH4 gas (our estimate from the 107.3 eV that Ozaki et al., 2016 give for Si 2p, which we take for the doublet's centre). ", "known_errors": "Our lab check was on OH, water and small molecules on oxides, half of them on TiO₂. r²SCAN missed 14 measured shifts between two lines of one element in one sample by 0.30 eV on average, or 11% of their mean size (HSE06 by 0.31 eV and PBEsol by 0.29 eV), and by 1.1 at most, and had the right sign in 14 of the 14 of 0.2 eV or more. It missed 4 distances between lines of unlike elements by 0.34 eV on average, or 0.16% (HSE06 by 0.26 eV and PBEsol by 0.53 eV), and by 0.5 at most. That met our own marks. It had no case like this one, with such a species on this sort of substrate, so these values' errors may be larger. A transition metal's own line in a compound is less sure: r²SCAN missed 6 measured shifts of Ti, Cr, Fe and Co between gases by 0.45 eV on average, or 18% (HSE06 by 0.30 eV). The scale of Hf is set in a metallic crystal, and carries over to other materials less well. On such scales r²SCAN's binding energies of gases were off from measurements by -0.1 to +0.1 eV for Sn, -1.2 to -0.3 eV for Ti, -1.1 to -0.3 eV for Cr, +0.3 to +0.4 eV for Fe and +0.2 to +0.9 eV for Co (at most 0.3%), and no other element was tested. A distance between such a line and another element's has that error too, and shifts between like compounds should be surer. On the molecules by which we chose the PAW files, r²SCAN's shifts differed on average from those of all-electron PySCF, whose whole core relaxes, by 0.04 eV for Hf (2%; 3 molecules; 0.25 eV in the final-state part alone), 0.29 eV for S (6%; 6 molecules; 0.05 eV in the final-state part alone), 0.03 eV for O (2%; 8 molecules; 0.05 eV in the final-state part alone), 0.05 eV for C (1%; 10 molecules; 0.03 eV in the final-state part alone) and 0.18 eV for Si (7%; 6 molecules; 0.11 eV in the final-state part alone). In tests on a few insulators and semiconductors, a line moved by 0.03 eV on average and 0.16 at most with the holes twice as far apart, at the same coverage (21 holes, in PBEsol); by 0.03 eV on average and 0.10 at most with a thicker slab (9 holes, in PBEsol); by 0.01 eV on average and 0.08 at most with a finer k-mesh (15 holes, in PBEsol); by 0.03 eV on average and 0.13 at most with a cutoff of 600 eV and exact projectors (9 holes, in r²SCAN). Between our thin slabs of one compound, the distance of the substrate's own lines from each other varies by up to about 0.4 eV (0.7 in SrTiO₃). No shift of a surface species from a free molecule was checked against measurements, and such a one also has the error of the face's vacuum level. The lines are for this coverage, and include the field of the species in the other cells. In three PBEsol tests outside metals, a quarter of the coverage moved a line by 0.14 to 0.37 eV, or 14 to 27% of the species' change to the vacuum level. A line also depends on its structure: bonds 0.02 Å shorter moved one molecule's Hf 4f by 0.22 eV.", "substrate": {"about": "Its own lines are of a hole on one atom near the clean slab's middle, which is only 4 Å under its outermost atoms, moved by their initial-state shifts to the mean of that element's atoms there.", "binding_energy_eV": {"Si 2p3/2": {"r²SCAN": 108.64, "HSE06": 108.69, "PBEsol": 108.4}, "O 1s": {"r²SCAN": 537.97, "HSE06": 537.95, "PBEsol": 537.94}}, "electronic_permittivity_in_the_slab's_middle_in_r²SCAN": 2.2, "change_of_the_vacuum_level_from_the_clean_face's_in_r²SCAN_eV": -0.28}, "lines": [{"line": "Hf 4f7/2", "atom": "Hf1", "which_is": "Hf in C2H7HfO2S, bonded to 2 O and S, and to 2 O of the surface", "atoms_like_it_with_itself": 1, "bond_lengths_ang": {"O": [1.88, 1.96], "S": [2.51], "surface O": [1.95, 2.41]}, "height_over_the_clean_face's_outermost_heavy_atom_ang": 1.3, "binding_energy_eV": {"r²SCAN": 22.2, "HSE06": 22.22, "PBEsol": 21.84}, "shifts": [{"from": "free Hf(OMe)4's Hf bonded to 4 O", "eV": {"r²SCAN": 0.67, "HSE06": 0.67, "PBEsol": 0.64}, "initial-state_part_in_r²SCAN_eV": 1.47, "final-state_part_in_r²SCAN_eV": -0.8}], "in_r²SCAN": {"bader_charge_without_and_with_the_hole_e": [2.51, 2.6], "species'_gain_of_bader_electrons_with_the_hole": 0.26, "correction_for_the_hole's_images_already_included_eV": 2.22}}, {"line": "S 2p3/2", "atom": "S2", "which_is": "S in C2H7HfO2S, bonded to H and Hf", "atoms_like_it_with_itself": 1, "bond_lengths_ang": {"H": [1.34], "Hf": [2.51]}, "hydrogen_bonds": ["accepted from O, 2.49 Å from the H"], "height_over_the_clean_face's_outermost_heavy_atom_ang": 2.2, "binding_energy_eV": {"r²SCAN": 168.0, "HSE06": 168.04, "PBEsol": 168.05}, "shifts": [{"from": "free H2S's S bonded to 2 H", "eV": {"r²SCAN": -2.2, "HSE06": -2.16, "PBEsol": -2.15}, "initial-state_part_in_r²SCAN_eV": -0.45, "final-state_part_in_r²SCAN_eV": -1.75}], "in_r²SCAN": {"bader_charge_without_and_with_the_hole_e": [-0.59, -0.3], "species'_gain_of_bader_electrons_with_the_hole": 0.14, "correction_for_the_hole's_images_already_included_eV": 2.27}}, {"line": "O 1s", "atom": "O3", "which_is": "O in C2H7HfO2S, bonded to C and Hf", "atoms_like_it_with_itself": 2, "bond_lengths_ang": {"C": [1.4], "Hf": [1.88]}, "height_over_the_clean_face's_outermost_heavy_atom_ang": 2.5, "binding_energy_eV": {"r²SCAN": 537.2, "HSE06": 537.18, "PBEsol": 537.34}, "shifts": [{"from": "the substrate's own line", "eV": {"r²SCAN": -0.77, "HSE06": -0.77, "PBEsol": -0.61}, "initial-state_part_in_r²SCAN_eV": -0.33, "final-state_part_in_r²SCAN_eV": -0.44}, {"from": "free Hf(OMe)4's O bonded to C and Hf", "eV": {"r²SCAN": 0.32, "HSE06": 0.3, "PBEsol": 0.33}, "initial-state_part_in_r²SCAN_eV": 1.01, "final-state_part_in_r²SCAN_eV": -0.69}], "in_r²SCAN": {"bader_charge_without_and_with_the_hole_e": [-1.21, -0.7], "species'_gain_of_bader_electrons_with_the_hole": 0.14, "range_of_the_like_atoms'_initial-state_shifts_from_this_one_eV": [0.0, 0.05], "correction_for_the_hole's_images_already_included_eV": 2.29}}, {"line": "C 1s", "atom": "C4", "which_is": "C in C2H7HfO2S, bonded to 3 H and O", "atoms_like_it_with_itself": 2, "bond_lengths_ang": {"H": [1.09, 1.09, 1.09], "O": [1.42]}, "height_over_the_clean_face's_outermost_heavy_atom_ang": 1.3, "binding_energy_eV": {"r²SCAN": 291.85, "HSE06": 291.87, "PBEsol": 291.76}, "shifts": [{"from": "free Hf(OMe)4's C bonded to 3 H and O", "eV": {"r²SCAN": -0.13, "HSE06": -0.13, "PBEsol": -0.18}, "initial-state_part_in_r²SCAN_eV": 0.65, "final-state_part_in_r²SCAN_eV": -0.78}], "in_r²SCAN": {"bader_charge_without_and_with_the_hole_e": [0.57, -0.55], "species'_gain_of_bader_electrons_with_the_hole": 0.09, "correction_for_the_hole's_images_already_included_eV": 2.19}}, {"line": "O 1s", "atom": "O5", "which_is": "surface O bonded to H and Si, and to Hf of the species", "atoms_like_it_with_itself": 1, "bond_lengths_ang": {"H": [0.97], "Si": [1.67], "species Hf": [2.41]}, "height_over_the_clean_face's_outermost_heavy_atom_ang": 0.0, "binding_energy_eV": {"r²SCAN": 539.38, "HSE06": 539.38, "PBEsol": 539.27}, "shifts": [{"from": "the substrate's own line", "eV": {"r²SCAN": 1.4, "HSE06": 1.43, "PBEsol": 1.33}, "initial-state_part_in_r²SCAN_eV": 1.25, "final-state_part_in_r²SCAN_eV": 0.15}], "in_r²SCAN": {"bader_charge_without_and_with_the_hole_e": [-1.48, null], "correction_for_the_hole's_images_already_included_eV": 2.08}}, {"line": "O 1s", "atom": "O6", "which_is": "surface O bonded to Si, and to Hf of the species", "atoms_like_it_with_itself": 1, "bond_lengths_ang": {"Si": [1.6], "species Hf": [1.95]}, "height_over_the_clean_face's_outermost_heavy_atom_ang": -0.3, "binding_energy_eV": {"r²SCAN": 536.82, "HSE06": 536.81, "PBEsol": 536.84}, "shifts": [{"from": "the substrate's own line", "eV": {"r²SCAN": -1.16, "HSE06": -1.14, "PBEsol": -1.1}, "initial-state_part_in_r²SCAN_eV": -0.56, "final-state_part_in_r²SCAN_eV": -0.6}], "in_r²SCAN": {"bader_charge_without_and_with_the_hole_e": [-1.46, -0.83], "correction_for_the_hole's_images_already_included_eV": 2.08}}], "agreement_of_the_functionals": {"shifts_whose_sign_they_agree_on": 7, "shifts_whose_sign_they_disagree_on": 0, "their_mean_span": "0.07 eV, or 7% of the shifts' mean size"}, "clean_face's_top_atoms'_binding_energies_in_r²SCAN_eV": ["O bonded to H and Si, 0.3 Å deep: 538.52", "O bonded to 2 Si, 1.3 Å deep: 538.13", "O bonded to 2 Si, 1.9 Å deep: 538.04", "O bonded to 2 Si, 2.9 Å deep: 537.98"], "structure": {"about": "In Å, with z along the outward normal. The atoms with lines are numbered, and the rest of the species and the slab's nearest atoms follow.", "cell_ang": [[12.857, 0.0, 0.0], [-2.052, 12.692, 0.0], [0.0, 0.0, 23.0]], "atoms": ["Hf1 0.00 0.00 0.00", "S2 1.24 -1.94 1.00", "O3 -1.39 0.02 1.27", "C4 1.57 2.80 0.00", "O5 2.06 -0.13 -1.25", "O6 -1.04 -0.41 -1.60", "O 0.49 1.90 0.00", "H 2.52 2.28 0.13", "H 1.60 3.35 -0.95", "H 1.45 3.52 0.81", "C -2.53 -0.04 2.08", "H -2.77 0.96 2.46", "H -2.35 -0.70 2.94", "H -3.38 -0.42 1.52", "H 0.20 -2.38 1.72", "H 2.45 -1.02 -1.18", "Si -1.36 -1.02 -3.05", "Si 2.42 0.62 -2.70", "H -0.90 2.75 -0.66", "H 1.90 -3.44 -0.89", "O 1.11 1.48 -3.03", "O -0.86 0.06 -4.16", "O -0.53 -2.40 -3.21", "O 2.64 -0.54 -3.78", "O -2.91 -1.39 -3.31", "O 3.70 1.59 -2.57", "O -0.05 4.82 -2.56", "O -1.63 3.19 -1.15", "O 2.46 4.98 -3.28", "O 2.47 -3.32 -1.67", "Si -0.09 1.48 -4.13", "Si -1.32 3.83 -2.60", "Si 0.99 5.62 -3.50"]}, "run_times": ["the ground state of a slab in VASP, in PBEsol and then r²SCAN and then HSE06, with its answer to a field (124 atoms): 1,663 s on 16 vCPUs (AMD EPYC).", "a core hole of a slab in VASP, in PBEsol and then r²SCAN and then HSE06, 6 runs (124 atoms): 818 to 1,359 s each on 16 vCPUs (AMD EPYC)."]}